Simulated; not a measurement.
{"formula": "C12H6O4S4", "space_group": "P2_1/c", "property": "spin–orbit splittings at the band edges", "method": {"name": "r²SCAN with spin–orbit coupling", "program": "dft", "known_error": "In our tests on 11 semiconductors with no atom heavier than tellurium, r²SCAN's split-off energies were typically 5% under the measured ones (in Carrier and Wei, arXiv:cond-mat/0403409), while its gaps are usually too narrow, and its spin splittings have had only one test against measurement (Sakano et al., arXiv:1205.3005)."}, "notes": ["The bands, and so the gap, were made self-consistent with spin–orbit coupling, with no atom moved.", "The crystal has an inversion, which with time reversal keeps every level twofold, so no band's spins are split.", "Coordinates of k are in the reciprocal axes of the conventional cell."], "caution": "The crystal's structure or ground state is in some doubt; see the notes after the results.", "structure": {"cell": {"a": 6.516, "b": 16.136, "c": 6.079, "beta": 103.06}, "sites": [["C", "4e", 0.0443, 0.0277, 0.0875], ["C", "4e", 0.0827, 0.1306, 0.4178], ["C", "4e", 0.1045, 0.177, 0.6167], ["C", "4e", 0.2485, 0.0441, 0.1892], ["C", "4e", 0.2687, 0.1013, 0.3741], ["C", "4e", 0.3142, 0.1828, 0.7235], ["H", "4e", 0.0228, 0.7041, 0.8202], ["H", "4e", 0.3827, 0.2136, 0.8806], ["H", "4e", 0.3828, 0.0157, 0.1427], ["O", "4e", 0.2247, 0.6549, 0.4446], ["O", "4e", 0.2644, 0.5392, 0.1917], ["S", "4e", 0.1269, 0.5912, 0.2879], ["S", "4e", 0.4774, 0.1325, 0.5816]], "relaxed_in": "r²SCAN+rVV10", "starting_structure": "a measured one from the Crystallography Open Database"}, "values": {"r²SCAN_gap_without_the_coupling_eV": 1.19, "r²SCAN_gap_with_the_coupling_eV": 1.19, "valence_top_at": "Γ", "conduction_bottom_at": "near k = (0.48, 0.04, −0.48)", "valence_spin_splitting_meV": 0, "valence_spin_splitting_coefficient_α_eV_Å": 0, "conduction_spin_splitting_meV": 0, "conduction_spin_splitting_coefficient_α_eV_Å": 0}, "ground_state": {"method": "r²SCAN+rVV10", "program": "dft", "energy_above_hull_meV_per_atom": 358, "magnetic_order": "none"}, "notes_on_the_results": {"notes": ["Without the coupling, neither edge is a threefold level that lies clear of the other bands, so no split-off energy is given.", "The remaining notes are on the crystal's structure and ground state.", "In our tests on crystals of molecules, so narrow a gap in r²SCAN+rVV10 was typically 25 to 40% narrower than HSE06's, which may itself be too narrow."]}, "run_times": {"this_property": ["r²SCAN single point, 2 runs (52 atoms): 7 s (16 k-points) and 15 s (72 k-points) on 16 vCPUs (AMD EPYC).", "r²SCAN single point with band energies, 2 runs (52 atoms, 16 k-points): 16 s (bands at 27 k-points) and 20 s (bands at 55 k-points) on 16 vCPUs.", "r²SCAN+SOC single point with band energies (52 atoms, 16 k-points, with a search for the band edges over many further k-points): 75 s on 16 vCPUs (Intel Xeon).", "Together these used 35 vCPU-minutes."]}}